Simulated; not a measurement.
{"formula": "Cs4AuHF2", "space_group": "P2/m", "property": "refractive index and optical absorption", "method": {"name": "r²SCAN+rVV10 by independent particles, moved to HSE06's gap, without excitons, local fields, phonons or spin–orbit coupling", "program": "dft", "known_error": "In our tests on 54 crystals with direct gaps over 1.2 eV, it missed the refractive index measured below the gap by 3% on average, while Abbe numbers were about a quarter too high, and absorption near the edge was often only half the measured."}, "notes": ["If p, d or f levels of Au form a band edge, spin–orbit coupling mixes them, which can brighten a weak or forbidden transition, though not one that parity forbids, and can shrink the spread between polarisations.", "The onsets share the error of HSE06's gap. In our tests on 150 semiconductors to which it gave 1 to 4 eV, HSE06 missed the measured gap by 0.3 eV on average, and was up to about 1 eV too narrow in ionic ones.", "Coordinates of k are in the reciprocal axes of the conventional cell.", "The remaining notes are on the crystal's structure and ground state.", "In our tests on compounds of Rh, Ir, Pd, Pt or Au with oxygen or a halogen, the gap in r²SCAN+rVV10 was typically 30 to 50% narrower than HSE06's, which may itself be too wide."], "caution": "Some of these results are doubtful; see the notes after them.", "structure": {"cell": {"a": 7.719, "b": 4.399, "c": 7.963, "beta": 108.65}, "sites": [["Cs", "2m", 0.2542, 0, 0.7221], ["Cs", "2n", 0.2748, 0.5, 0.2939], ["Au", "1a", 0, 0, 0], ["H", "1e", 0.5, 0.5, 0], ["F", "1f", 0, 0.5, 0.5], ["F", "1g", 0.5, 0, 0.5]], "relaxed_in": "r²SCAN+rVV10", "starting_structure": "a calculated one from the Alexandria database"}, "values": {"refractive_index_at_long_wavelengths": 1.78, "electronic_permittivity": 3.17, "refractive_index_at_589_nm": 1.84, "refractive_index_at_589_nm_by_polarisation": {"at 28° from c": 1.84, "at 46° from a": 1.84, "along b": 1.85}, "birefringence_at_long_wavelengths": 0.011, "birefringence_at_589_nm": 0.013, "abbe_number": 16, "onset_of_direct_absorption_at_1_per_μm_eV": 3.46, "onset_above_band_gap_eV": 0.33, "onset_of_direct_absorption_at_10_per_μm_eV": 3.97, "direct_absorption_at_589_nm_per_μm": 0, "efficiency_of_an_ideal_solar_cell_0.5_μm_thick_by_direct_absorption_percent": 1.7}, "ground_state": {"method": "r²SCAN+rVV10", "program": "dft", "energy_above_hull_meV_per_atom": 69, "magnetic_order": "none"}, "notes_on_the_results": {"notes": ["Every transition is moved up by 0.65 eV, which makes the least direct gap 3.22 eV, as in HSE06. The band gap in HSE06 is 3.13 eV, and without phonons nothing is absorbed between the two.", "The transition across r²SCAN+rVV10's least direct gap, at the zone-boundary point k = (0.5, 0.5, −0.5), is weak: its Kane energy 2|p|²/m is 0.15 eV, as a mean over polarisations. The first transition at that point whose mean Kane energy is 1 eV or more lies 0.76 eV higher.", "Some polarisation reaches 1 per μm at 3.24 eV, and at 4.44 eV all of them do, a spread of 1.20 eV. The first polarisation lies at 5° from a and the last nearly perpendicular to the ab plane, 90° apart.", "Up to 10 eV, the mean ε₂, smoothed by 0.1 eV, has peaks of 2.2 at 4.2 eV, 4.2 at 5.2 eV and 2.7 at 6.3 eV.", "Sunlight (AM1.5G) offers 1.3 mA/cm² above the band gap of 3.13 eV, of which a film 500 nm thick on a mirror, with no reflection at its front, absorbs 0.6 by direct transitions. With only the radiative loss of a perfect absorber with that gap, a film's efficiency would be 1.7%.", "Spin–orbit coupling, which is left out, narrows the least direct gap by 0.08 eV, and may move the onsets by as much."]}, "run_times": {"this_property": ["HSE06 single point with band energies (8 atoms, 48 k-points, bands at 4 k-points): 13 s on 16 vCPUs (Intel Xeon).", "r²SCAN+rVV10 single point with independent-particle optics (8 atoms, 72 k-points, 36-point k-mesh for the optics, 80 bands, k·p interpolation between the k-points): 45 s on 4 vCPUs (Intel Xeon).", "r²SCAN+rVV10 single point with independent-particle optics (8 atoms, 72 k-points, 1 k-point for the optics, 19 empty bands): 21 s on 4 vCPUs (Intel Xeon).", "Together these used 7.9 vCPU-minutes."]}}